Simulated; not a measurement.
{"formula": "LuPd3", "space_group": "Pm-3m", "property": "an error bar on a formation energy", "method": {"name": "BEEF-vdW's ensemble, starting from the crystal as relaxed in r²SCAN", "program": "VASP 6.6.1", "settings": {"compare": "elements"}, "run_in": "BEEF-vdW", "as_run": ["Energies in BEEF-vdW, by VASP. Each spread is one standard deviation over its ensemble of functionals, with the structures and densities held.", "The crystal was relaxed again in BEEF-vdW, without spin, as its ground state had no moments, and its volume grew by 5.6%."], "by_quantity": ["formation energy: BEEF-vdW, with its ensemble's spread"], "in_general": "The crystal, its elements and competing phases are relaxed in BEEF-vdW, a trained functional with an ensemble of variants (Wellendorff et al., 2012). Of our 124 nonmagnetic compounds, 65% had a measured enthalpy within one spread. BEEF-vdW's formation enthalpies were 0.18 eV per atom too shallow for insulators, 0.12 for carbides, nitrides and borides, and about right for intermetallics. The spread misses errors that all variants share, as in NiO. VASP gives the energies, their parts, forces and stresses, and ASE makes the ensemble's members from the parts. Our own scripts step the structures to their minima, take differences between phases, and work out the members' spread and shares."}, "notes": ["Energies in BEEF-vdW, by VASP. Each spread is one standard deviation over its ensemble of functionals, with the structures and densities held.", "It wasn't set against any competing phase."], "structure": {"cell": {"a": 4.049}, "sites": [["Lu", "1a", 0, 0, 0], ["Pd", "3c", 0, 0.5, 0.5]], "relaxed_in": "r²SCAN", "starting_structure": "a measured one from the Crystallography Open Database"}, "values": {"formation_energy_in_BEEF-vdW_in_eV_per_atom": -0.88, "spread_of_the_formation_energy_over_BEEF-vdW's_ensemble_in_eV_per_atom": 0.078}, "notes_on_the_results": {"notes": ["The crystal was relaxed again in BEEF-vdW, without spin, as its ground state had no moments, and its volume grew by 5.6%.", "Formation energy: −0.880 eV per atom, with a spread of 0.078, from hcp Lu (space group P6_3/mmc) and fcc Pd (space group Fm-3m, ferromagnetic in BEEF-vdW, unlike the real metal)."], "on_the_method": {"uncertainty_of_the_calculation": {"formation energy": "0.08 eV per atom"}}}, "run_times": {"this_calculation": ["VASP, BEEF-vdW single point (4 atoms, 5×5×5 k-mesh, light settings): 17 s on 16 vCPUs (Intel Xeon).", "The learned potential PET-OMat, finite-difference Hessian to precondition DFT's relaxation, 2 runs (4 atoms): 7 to 8 s each on 4 vCPUs (AMD EPYC).", "VASP, BEEF-vdW relaxation, 2 runs (4 atoms): 53 s (500 k-points, 4 steps) and 2.1 min (1,458 k-points, 3 steps) on 16 vCPUs (Intel Xeon).", "VASP, BEEF-vdW single point with its error ensemble, 3 runs: from 44 s (4 atoms, 1,458 k-points) to 73 s (2 atoms, 2,250 k-points) on 16 vCPUs (AMD EPYC), summing to 2.8 min.", "Together these used 98 vCPU-minutes."]}}